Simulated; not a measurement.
{"film": "amorphous Na₂Si₂O₅", "guest": "Cs", "charge": "+1", "method": "Plane-wave PAW DFT in our DFT code, at Γ, in fixed periodic cells with one added atom of the guest. Many starts were proposed by a learned potential, and r²SCAN found every structure here, with a cutoff of 330 eV, coarse grids and a held total spin. Energies are single points at those structures, with a free spin and the program's search for lower electronic states, in r²SCAN, r²SCAN+rVV10 and PBEsol at 570 eV, and in HSE06 and DD-PBE0 at 510 eV. (The cutoffs are smooth, and the program's warnings quote their upper ends, 10% higher.) Another method may prefer another site, spin or path than r²SCAN's. DD-PBE0 is PBE0 with 1/ε∞ of exact exchange, here 0.44. A full shell with a wide gap was tested for a magnetic state only in r²SCAN. There is no spin–orbit coupling, and no thermal or zero-point term. A cell's highest filled and lowest empty Kohn–Sham levels are given where they lie at the guest, shifted for its images, which can put them outside the gap.", "cells": "The film is modelled by 6 periodic cells, with no surface, which were chosen from 8 for a low energy, a wide gap and few dangling bonds. First the learned potential PET-MAD-S 1.6 quenched them from the melt at a median rate of about 70 K/ps, with springs to keep hot anions from pairing. r²SCAN, in an earlier build of our DFT code, then aged each by keeping whichever of over 100 local disturbances lowered it, and r²SCAN+rVV10 relaxed it to zero stress. This record uses 2 of them.", "check_against_measurements": "This film and charge haven't been checked. In the method's main check, which it missed, singly charged ions' barriers in SiO₂ and As₂Se₃ were about a quarter too low. Six looser comparisons were from 56% too low to 31% too high, and four disputed or doubtful measurements were missed by factors of 2 to 9.", "known_errors": "Cells' barriers scatter by a median 21% of their mean. A missed chain leaves a barrier too high, and a missed site too low. Searched twice as hard from another seed, 11 barriers under 2.8 eV moved by a mean of 7% (37% at worst). Higher ones are usually too high: 11 moved by a mean of 12% (39% at worst), mostly downwards. The RPA, at r²SCAN's structures, differed from 113 full shells' barriers by a mean of 4%, and VASP's r²SCAN from 14 barriers by 1%. In cells four times as large, 9 barriers at charge +1 moved by a mean of 1.4%, and 3 other saddles weren't found again. Real films have rarer and deeper traps, and other defects, than a few small cells do.", "film_alone": {"atoms_in_a_cell": {"Na": 24, "O": 60, "Si": 24}, "density_g_per_cm3": 2.49, "r²SCAN_permittivity_at_Γ_as_a_median_of_three_cells": {"static": 5.92, "optical": 2.27}, "gap_at_Γ_eV": {"r²SCAN": 4.28, "r²SCAN+rVV10": 4.16, "PBEsol": 3.69, "HSE06": 5.36, "DD-PBE0": 8.0}}, "definitions": "A cell's barrier is the highest top on the lowest chain of hops found that takes the guest from its lowest site to a site at least 10 Å away, and counts from the lowest site. The search, in r²SCAN, pulled the guest from the low sites in many directions, ran elastic bands between some of them, converged the saddles that mattered, and relaxed to both sides of each. The other methods were run only at the first site and r²SCAN's one or two highest tops, so they can miss their own highest. It's that atom's own barrier, with no field and no other defect. The charge is the whole cell's, and the barrier has no correction for its images. The film's strain energy is that of its atoms as they stand, with the guest taken away, over the untouched film. Its lasting change compares the last site with the first, each emptied and relaxed. Two of the film's atoms count as bonded up to 0.33 Å over their covalent radii's sum, unless both are Si, Ge, B or P and they share two or more N, O or C neighbours. A bond is listed as broken or made only if their distance also changes by over 0.5 Å, and a metal's contacts with metals, Si or Ge aren't listed.", "this_charge's_mean_energy_over_the_stablest_at_mid-gap_eV": {"r²SCAN": 0.0, "HSE06": 0.0}, "mean_barrier_eV": {"r²SCAN": 1.59, "r²SCAN+rVV10": 1.58, "PBEsol": 1.47, "HSE06": 1.59, "DD-PBE0": 1.5}, "methods_spread_percent_of_r²SCAN's": 8, "methods_agree_on_the_cells'_order": true, "rates": {"about": "log₁₀ of the rate a second of such a move, from each method's mean barrier, with an assumed prefactor of 10¹³ a second, no field, and the film and the charge unchanged. An error of 0.2 eV is 1.5 powers of ten at 400 °C.", "100 °C": {"r²SCAN": -8.5, "r²SCAN+rVV10": -8.3, "PBEsol": -6.9, "HSE06": -8.5, "DD-PBE0": -7.3, "r²SCAN's_slowest_and_fastest_cells": [-11.0, -6.0]}, "400 °C": {"r²SCAN": 1.1, "r²SCAN+rVV10": 1.2, "PBEsol": 2.0, "HSE06": 1.1, "DD-PBE0": 1.8, "r²SCAN's_slowest_and_fastest_cells": [-0.3, 2.5]}}, "by_cell": {"cell 1": {"search": "3 paths that a learned potential proposed, 309 pulls and 10 bands met 111 sites and 37 converged saddles, in 14,686 force calls, of which the last 3,619 gained little or nothing.", "barrier_eV": {"r²SCAN": 1.41, "r²SCAN+rVV10": 1.41, "PBEsol": 1.36, "HSE06": 1.38, "DD-PBE0": 1.25}, "r²SCAN": {"lowest_site": {"film's_bonds_changed": {"broken": {"Na–O": 11}, "made": {"Na–O": 12}}, "neighbours_Å": "O 2.78, O 3.03, O 3.06, O 3.10, O 3.12, O 3.16, Na 3.19, O 3.24, Na 3.27, Na 3.31, O 3.58", "guest's_Bader_charge_e": 0.85, "cell's_moment_μB": 0, "film's_strain_energy_eV": 0.92, "atoms_within_3.6_Å_of_the_guest_xyz": "O -0.07 -2.44 -1.32; O -2.58 -0.82 1.34; O 1.43 2.60 0.74; O 0.13 2.62 -1.64; O -1.91 -0.80 -2.33; O -0.38 1.82 2.55; Na -2.33 1.60 1.47; O 3.18 -0.31 0.54; Na -1.58 -2.81 0.49; Na 2.48 -2.08 -0.69; Si 1.11 2.23 2.34; Si 0.50 3.43 -0.35; Na -0.32 1.23 -3.28; O 2.02 -1.46 2.57"}, "highest_top": {"distance_from_the_lowest_site_Å": 1.9, "film's_bonds_changed_since_then": {"broken": {"Na–O": 19}, "made": {"Na–O": 17}}, "neighbours_Å": "O 2.76, O 2.93, O 2.93, O 3.05, O 3.05, Na 3.08, O 3.40, O 3.48, O 3.69", "guest's_Bader_charge_e": 0.86, "cell's_moment_μB": 0, "film's_strain_energy_eV": 2.53, "atoms_within_3.6_Å_of_the_guest_xyz": "O 2.11 -0.58 1.68; O 2.36 -0.34 -1.70; O -0.02 -1.16 -2.69; O -2.30 1.89 0.65; O -1.62 -2.57 -0.26; Na -3.03 0.30 -0.43; O -0.39 3.36 -0.40; Si -1.27 3.04 0.92; Si 1.71 -1.42 -2.66; O -0.24 2.73 2.14; Na 0.46 -3.47 -0.47; Na 3.57 -0.06 0.08"}, "hops": [{"top_eV": 1.34, "neighbours_at_the_top_Å": "O 2.70, O 2.71, O 2.86, O 2.93, O 3.04, O 3.36, O 3.41, O 3.41", "next_site_eV": 0.38, "neighbours_there_Å": "O 2.75, O 2.90, O 3.05, O 3.09, O 3.12, Na 3.18, Na 3.20, O 3.21, O 3.38", "guest_moves_Å": 0.6, "film's_largest_move_Å": 1.1, "lesser_sites_passed": 4}, {"top_eV": 1.11, "neighbours_at_the_top_Å": "O 2.76, O 2.94, O 2.95, O 3.24, O 3.29, O 3.32, Na 3.37, O 3.41", "next_site_eV": 0.46, "neighbours_there_Å": "O 2.78, O 2.80, O 2.85, O 3.15, Na 3.20, Na 3.26, O 3.31, O 3.47, O 3.61, Na 3.77", "guest_moves_Å": 1.1, "film's_largest_move_Å": 4.6, "lesser_sites_passed": 2}, {"top_eV": 1.41, "neighbours_at_the_top_Å": "O 2.76, O 2.93, O 2.93, O 3.05, O 3.05, Na 3.08, O 3.40, O 3.48, O 3.69", "next_site_eV": 0.17, "neighbours_there_Å": "O 2.86, O 2.91, O 3.00, O 3.05, O 3.06, Na 3.14, O 3.15, Na 3.27, O 3.42, O 3.45, O 3.53, O 3.69", "guest_moves_Å": 4.5, "film's_largest_move_Å": 1.8, "lesser_sites_passed": 1}, {"top_eV": 1.05, "neighbours_at_the_top_Å": "O 2.95, O 3.02, Na 3.06, O 3.12, Na 3.14, O 3.14, O 3.16, O 3.21, Na 3.23, O 3.49, O 3.50", "next_site_eV": 0.64, "neighbours_there_Å": "O 2.70, O 2.79, O 2.94, Na 3.00, Na 3.08, O 3.08, Na 3.19, O 3.30, O 3.38", "guest_moves_Å": 2.3, "film's_largest_move_Å": 3.9, "lesser_sites_passed": 5}, {"top_eV": 1.19, "neighbours_at_the_top_Å": "O 2.73, O 2.78, O 2.86, O 2.94, Na 3.19, Na 3.26, O 3.32, Na 3.38, O 3.48, O 3.66", "next_site_eV": 0.01, "neighbours_there_Å": "O 2.77, O 2.81, O 2.96, O 3.02, Na 3.17, O 3.21, O 3.25, O 3.36, O 3.40, O 3.45, O 3.54, Na 3.62", "guest_moves_Å": 3.9, "film's_largest_move_Å": 3.3, "lesser_sites_passed": 3}, {"top_eV": 1.26, "neighbours_at_the_top_Å": "O 2.88, O 2.88, O 2.89, O 2.90, O 3.01, Na 3.02, O 3.21, O 3.25, O 3.26, O 3.49", "next_site_eV": 0.49, "neighbours_there_Å": "O 2.81, O 2.93, O 2.93, O 2.95, O 2.96, O 3.23, O 3.24, O 3.25, O 3.35, O 3.38", "guest_moves_Å": 3.8, "film's_largest_move_Å": 2.7, "lesser_sites_passed": 1}], "film's_bonds_changed_at_the_end": {"broken": {"Na–O": 15}, "made": {"Na–O": 16}}, "lasting_change_in_the_film_eV": 0.7}}, "cell 2": {"search": "111 pulls and 5 bands met 40 sites and 9 converged saddles, in 4,832 force calls, of which the last 3,925 gained little or nothing.", "barrier_eV": {"r²SCAN": 1.77, "r²SCAN+rVV10": 1.75, "PBEsol": 1.58, "HSE06": 1.8, "DD-PBE0": 1.75}, "r²SCAN": {"lowest_site": {"film's_bonds_changed": {"broken": {"Na–O": 1}, "made": {"Na–O": 1}}, "neighbours_Å": "O 2.91, O 2.99, O 3.10, O 3.12, Na 3.20, O 3.23, O 3.37, O 3.57, O 3.61", "guest's_Bader_charge_e": 0.88, "cell's_moment_μB": 0, "film's_strain_energy_eV": 0.85, "atoms_within_3.6_Å_of_the_guest_xyz": "O 2.09 0.18 -2.02; O -1.12 1.31 2.44; O -1.27 2.04 -1.97; O -0.90 -2.92 0.61; Na -1.97 -0.03 -2.52; O 2.76 -0.10 1.67; O -1.88 -2.15 -1.77; Na 2.47 2.12 -1.14; O -3.04 -0.49 1.80"}, "highest_top": {"distance_from_the_lowest_site_Å": 3.3, "film's_bonds_changed_since_then": {"broken": {"Na–O": 7}, "made": {"Na–O": 6}}, "neighbours_Å": "O 2.68, O 2.73, O 2.80, O 2.99, O 3.05, Na 3.12, Na 3.37, O 3.47", "guest's_Bader_charge_e": 0.85, "cell's_moment_μB": 0, "film's_strain_energy_eV": 2.04, "atoms_within_3.6_Å_of_the_guest_xyz": "O -1.69 -1.79 -1.07; O 0.83 1.30 2.25; O 1.59 1.92 -1.28; O -0.02 -1.23 2.73; O -0.77 2.90 -0.55; Na 0.39 -2.89 -1.11; Na -2.12 1.77 -1.93; Si 0.56 0.19 3.32; Si 0.78 3.26 -0.69; O 3.11 -0.17 -1.53; Si -1.90 -1.52 -2.62; O -1.52 0.04 -3.24"}, "hops": [{"top_eV": 1.77, "neighbours_at_the_top_Å": "O 2.68, O 2.73, O 2.80, O 2.99, O 3.05, Na 3.12, Na 3.37, O 3.47", "next_site_eV": 0.34, "neighbours_there_Å": "O 2.78, O 2.85, O 2.99, O 3.14, O 3.23, O 3.24, Na 3.27, O 3.36, Na 3.43", "guest_moves_Å": 7.1, "film's_largest_move_Å": 1.8, "lesser_sites_passed": 1}, {"top_eV": 1.04, "neighbours_at_the_top_Å": "O 2.77, O 2.79, O 2.85, Na 2.91, O 3.27, O 3.50", "next_site_eV": 0.0, "neighbours_there_Å": "O 2.91, O 2.99, O 3.10, O 3.12, Na 3.20, O 3.23, O 3.37, O 3.57, O 3.61", "guest_moves_Å": 3.6, "film's_largest_move_Å": 1.8}], "film's_bonds_changed_at_the_end": "none", "lasting_change_in_the_film_eV": 0.0}}}, "doubts": ["Some of these results are doubtful; see the notes after them."], "notes_on_the_results": {"doubts": ["In cell 1 the guest leaves the film damaged, so a lower way probably exists, which may be a collective one."]}, "run_times": ["further relaxations at one charge, in r²SCAN at the searches' cutoff, in our DFT code, 2 runs (109 atoms): 57 to 61 s each on one H100.", "a stretch of the search for hops, in r²SCAN at the searches' cutoff, in our DFT code, 4 runs (109 atoms): 199 to 594 s each on one H100.", "bands that could complete a lower chain, in r²SCAN at the searches' cutoff, in our DFT code (109 atoms): 34 s on one H100.", "searches for saddles and their ends with a learned potential, and not DFT, 2 runs (109 atoms): 272 to 315 s each on one shared H100.", "saddles from proposed paths, in r²SCAN at the searches' cutoff, in our DFT code (109 atoms): 84 s on one H100.", "single points in r²SCAN, with the search for lower states, in our DFT code, 6 runs (108 to 109 atoms): 150 to 324 s each on 8 vCPUs (AMD EPYC 9755).", "single points in r²SCAN, then r²SCAN+rVV10, then PBEsol, with the search for lower states, in our DFT code, 5 runs (109 atoms): 82 to 112 s each on 8 vCPUs (AMD EPYC 9755).", "single points in HSE06, then DD-PBE0, with the search for lower states, in our DFT code, 5 runs (109 atoms): 15 to 18 s each on one H100.", "relaxations of the film with the guest taken out, in r²SCAN at the searches' cutoff, in our DFT code, 2 runs (108 atoms): 246 to 297 s each on 4 vCPUs (AMD EPYC 9755)."]}